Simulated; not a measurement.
{"formula": "EuRhIrSi2", "space_group": "I-4m2", "property": "band gap", "method": {"name": "HSE06, without phonons or spin–orbit coupling", "program": "dft", "known_error": "In our tests HSE06 closed several narrow gaps, of up to 0.3 eV, and an optical one of 0.75 eV. A zero can also be false where the real crystal has a lower symmetry."}, "notes": ["The remaining notes are on the crystal's structure and ground state.", "r²SCAN puts Eu's filled 4f levels too high, which narrows the gap of a compound of divalent Eu or closes it, and its volume can be 5% too small. It also binds trivalent Eu too weakly, by about 0.6 eV for each Eu atom beyond its usual error, in our test against measurement.", "r²SCAN can choose the wrong magnetic order in a metal."], "caution": "The crystal's structure or ground state is in some doubt; see the notes after the results.", "values": {"band_gap_eV": 0.0}, "structure": {"cell": {"a": 4.094, "c": 10.191}, "sites": [["Eu", "2a", 0, 0, 0], ["Rh", "2c", 0, 0.5, 0.25], ["Ir", "2d", 0, 0.5, 0.75], ["Si", "4e", 0, 0, 0.3716]], "relaxed_in": "r²SCAN", "starting_structure": "a calculated one from the Open Quantum Materials Database"}, "ground_state": {"method": "r²SCAN", "program": "dft", "energy_above_hull_meV_per_atom": 0, "band_gap_eV": 0.0, "band_gap_with_spin_orbit_eV": 0.0, "magnetic_order": "antiferromagnetic", "kind_of_order_is_decided_in_this_method": false}, "notes_on_the_results": {"notes": ["The remaining notes are on the crystal's structure and ground state.", "The magnetic order is undecided, since the lowest states are too close to rank with confidence.", "Spin–orbit coupling takes the ground state's density of states at the Fermi level from 0.51 to 0.63 per eV per atom."]}, "run_times": {"this_property": ["HSE06 single point with band energies, 2 runs (10 atoms, 90 k-points, bands at 6 k-points, spin-polarised): 39 to 84 s each on 16 vCPUs.", "PBEsol+U single point, 2 runs (10 atoms, 3×3×3 k-mesh, spin-polarised): 8 to 14 s each on 4 vCPUs (Intel Xeon).", "PBEsol+U search for the lowest filling of the orbitals (10 atoms, 3×3×3 k-mesh, spin-polarised, light settings): 31 s on 4 vCPUs (Intel Xeon).", "Together these used 36 vCPU-minutes."]}}